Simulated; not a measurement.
{"formula": "ZnSe", "space_group": "F-43m", "property": "the elastic constants, and the bulk, shear and Young's moduli", "method": {"name": "small strains, starting from the crystal as relaxed in PBEsol", "program": "our DFT code", "run_in": "PBEsol", "as_run": ["Our DFT code strained the relaxed crystal, in PBEsol."], "in_general": "The cell is strained slightly along each independent direction, its atoms are relaxed, and the elastic constants are read from the stresses, in the ground state's own method and magnetic order. The moduli are Hill's means for a dense polycrystal at 0 K. They say how a perfect crystal gives at first, and nothing of when it yields or breaks. Our DFT code, VASP or ABINIT gives the forces and stresses, and our own scripts fit the constants to them. Outside our DFT code they also relax the atoms, and they correct VASP's stress for its cutoff."}, "notes": ["Our DFT code strained the relaxed crystal, in PBEsol."], "structure": {"cell": {"a": 5.634}, "sites": [["Zn", "4a", 0, 0, 0], ["Se", "4c", 0.25, 0.25, 0.25]], "relaxed_in": "PBEsol", "starting_structure": "a measured one from the Crystallography Open Database"}, "values": {"bulk_modulus_in_GPa": 65, "shear_modulus_in_GPa": 29, "Young's_modulus_in_GPa": 75}, "notes_on_the_results": {"notes": ["Elastic constants in GPa (atoms relaxed under strains of about 1%): C₁₁ = 88.9, C₁₂ = 53.1, C₄₄ = 39.7.", "A polycrystal, by Hill's mean: bulk modulus 65.0 GPa, shear modulus 28.8 GPa, Young's modulus 75.4 GPa, Poisson's ratio 0.31."]}, "run_times": {"this_calculation": ["Our DFT code, PBEsol relaxation in a fixed cell for the elastic constants, 2 runs (2 atoms, 432 k-points, 3 steps): 10 s each on 4 vCPUs (Intel Xeon)."]}}